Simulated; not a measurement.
{"property": "binding of a point defect to a dislocation", "host": "SiC", "host_structure": "zinc-blende", "dislocation": "30° Shockley partial", "burgers_vector": "1/6⟨112⟩, 1.78 Å long", "line": "⟨110⟩", "glide_plane": "{111}", "core": "C core", "form": "glide set, with its core atoms paired along the line", "defect": "Mo in place of Si", "series": ["Substitutes for Si, and its vacancy, at the 30° Shockley partial (C core) in 3C-SiC, by defect", "Mo in place of Si at the dislocations of 3C-SiC, by dislocation"], "definition": "The defect's energy in the perfect crystal less that at its best place found at the core, each over the same cell without it, so that a positive value means attraction. The defect is defined by the atoms added and removed, and may take any shape. The main value has the Fermi level at the middle of each method's own gap, and on each side the charge that HSE06 makes stable there, among those found. The cores' own bands keep their filling.", "cell": "A periodic cell of 576 atoms, 12.3 Å long along the line, has two straight dislocations of opposite sign, joined by a ribbon of intrinsic stacking fault. Each lies 15 Å from the nearest other, and the cell was strained to cancel its mean stress, except along the line. The two cores are chemically unlike. One dislocation takes the defect.", "method": "Plane-wave PAW DFT in our DFT code, at 0 K, with no vibrations or spin–orbit coupling. Every run has a cutoff of 330 eV (the middle of its fade, and below the program's default for many elements) and Gaussian smearing of 0.01 eV. r²SCAN relaxed the structures, at its own lattice. The values in HSE06 and a dielectric-dependent r²SCAN hybrid (15.3% exact exchange, which is 1/ε∞ in r²SCAN) are single points on those. Each supercell's energy follows our DFT code's search for lower electronic states, magnetic ones included. The reference is a perfect supercell of 576 atoms with the same length along the line. Forces are under 0.02 eV/Å, at the k-point (¼, ¼, ¼). Charged cells have Kumagai and Oba's correction, with r²SCAN's static permittivity (a mean of 9.8), and the two cells are aligned by the potential at the atoms farthest from the cores. A charge counts only where our own test finds its carriers bound to the defect, and not spread through the cell or along a core. A carrier that only a hybrid's own relaxation would trap is missed.", "search": "At the core the learned potential PET-MAD made 67 relaxations, from unlike sites and from random leaps. At each charge of the main search another learned potential relaxed 47 starts. DFT relaxed 26 structures: the lowest of those and some sites picked for their strain or bonding, and at other charges its own lowest and some with a bond opened. The perfect crystal was searched likewise, with 4 in DFT. At the charge 0 at the core, HSE06 was also run on a structure of higher spin (4 C at 2.02–2.11 Å, 1.4 Å from the core's middle), which in r²SCAN has 2 μB and lies 0.30 eV above the best. Each hybrid that ran at that charge takes the lower of the two, which in HSE06 is that structure.", "known_errors": "This kind of calculation missed its small check against measurements. In Si, r²SCAN binds neutral O 44% and neutral B 90% more strongly than measured, and neutral Au 53% more weakly, though measurements average over sites. A weaker check of sites, mostly against images of nitride alloys, passed with 9 of 10: in eight cases in GaN, AlN and diamond (four from one experiment) r²SCAN puts the solute on the observed side of the core, as its size alone would, and in GaN it picks the dislocation that gathers more Al, but not the one that gathers more Mg. Binding energies in other hosts, and the charge levels, are unchecked. In 15 repeats, a cell with 1.8 times the atoms changed r²SCAN's binding by 0.025 eV (3%) on average, and by up to 0.08 eV (20%) for a charged dopant in GaAs. In 5, a longer line changed it by 0.016 eV (1%) on average. In 29 random cases, two searches from different seeds, one twice as wide and neither with exchanges of atoms, gave main values within 0.05 eV in 25. For a vacancy and an interstitial in SiC they differed by 0.6 and 0.7 eV (19 and 66%). In 6 cases the energy at some charge differed by over 0.1 eV, so the other charges and the levels are less sure. On 67 bindings in 14 semiconductors, r²SCAN in VASP differed by 0.024 eV (2%) on average, and at most by 0.18 eV (43%), for Cu in InP. That leaves out five in which VASP ended in another spin state, and those in which it gave no value. In 58 tests of r²SCAN, PBEsol and RPBE on small cells, these settings gave forces within 0.5% of those at 600 eV with the default cores.", "doubts": ["Some of these results are doubtful; see the notes after them."], "charge": {"at_the_core": 0, "in_the_perfect_crystal": 1}, "binding_energy_eV": {"r²SCAN": 1.21, "HSE06": 0.84, "dielectric-dependent r²SCAN hybrid": 1.03}, "agreement": "All find attraction. They span 0.37 eV, or 36% of their mean size.", "by_charge": {"+2": {"r²SCAN at the core": "4 C at 1.90–2.05 Å, 0.0 μB, but not stable while the clean core is neutral, so the core itself may hold these carriers", "r²SCAN in the perfect crystal": "4 C at 1.95 Å, 0.0 μB"}, "+1": {"r²SCAN at the core": "4 C at 1.82–2.07 Å, 1.0 μB", "r²SCAN in the perfect crystal": "4 C at 1.99 Å, 1.0 μB", "binding_eV": {"r²SCAN": 1.16, "HSE06": 0.81}}, "0": {"r²SCAN at the core": "3 C at 1.83–2.08 Å, 0.0 μB", "r²SCAN in the perfect crystal": "4 C at 2.03 Å, 2.0 μB", "binding_eV": {"r²SCAN": 1.29, "HSE06": 1.0}}, "−1": {"r²SCAN at the core": "4 C at 1.83–2.28 Å, 1.0 μB", "r²SCAN in the perfect crystal": "not calculated"}, "−2": {"r²SCAN at the core": "leaves electrons in a band", "r²SCAN in the perfect crystal": "leaves electrons in a band"}}, "charge_levels": {"about": "Transitions between the charges that count, in eV above the perfect crystal's valence edge, so with no shallow, hydrogen-like ones. HSE06 has only the charges that r²SCAN makes stable, or nearly so, in or near its gap, at the core or in the crystal. The core's are given only within the window in which the clean core stays neutral, as judged by the clean array's bands and by opening a bond to trap two carriers.", "r²SCAN": {"crystal's_gap": 1.72, "in_the_perfect_crystal": {"+2/+1": 0.38, "+1/0": 0.94}, "window": [0.49, 1.72], "at_the_core": {"+1/0": 0.8, "0/−1": 1.52}, "binding_eV_with_the_Fermi_level_at_the_window's_ends": [1.16, 1.49]}, "HSE06": {"crystal's_gap": 2.23, "in_the_perfect_crystal": {"+2/+1": 0.61, "+1/0": 1.27}, "window": [0.53, 2.23], "at_the_core": {"+1/0": 1.08, "0/−1": 1.87}, "binding_eV_with_the_Fermi_level_at_the_window's_ends": [0.73, 1.35]}}, "by_place": {"about": "r²SCAN's binding at each unlike place that it relaxed, with the charge 0 there and in the perfect crystal.", "columns": ["x from the core's middle (Å)", "y", "the clean site's volume (% over the crystal's)", "nearest atoms", "binding (eV)"], "rows": [[-1.4, 0.3, 0.7, "3 C at 1.83–2.08 Å, with 0 μB, for 2 in the crystal", 1.29], [-1.7, 0.3, 0.7, "4 C at 1.82–2.08 Å, with 0 μB, for 2 in the crystal", 1.05], [1.3, 0.3, 10.7, "4 C at 2.02–2.11 Å", 0.99], [-1.6, 0.3, 10.6, "4 C at 2.03–2.10 Å", 0.98], [0.2, 2.7, 4.5, "4 C at 2.01–2.11 Å", 0.84], [1.5, 0.3, -0.3, "4 C at 1.98–2.06 Å", 0.17], [-6.4, -7.3, 0.1, "4 C at 2.03–2.04 Å", 0.0, "between the dislocations"], [0.7, -4.9, -3.4, "4 C at 1.99–2.03 Å", -0.36]]}, "structures_in_r²SCAN": {"about": "Of the main states. Atoms are given in Å from the guest, with z along the line, and at the core y normal to {111}. The crystal's nearest neighbours are 1.89 Å apart. A Löwdin charge depends on its basis, and suits only a comparison of the two places.", "clean_core": {"period_ang": 6.16, "in_6.16_ang_of_line": {"rings_of_3_4_5_or_7_atoms": {"5": 3}, "atoms_without_their_four_usual_neighbours": {"C bonded to 1 C and 3 Si": 2}}, "shortest_and_longest_bonds_ang": {"Si–C": [1.81, 1.98], "C–C": [1.74, 1.74]}, "least_and_greatest_bond_angle_deg": [89, 128]}, "at_the_core": {"ang_from_the_core's_middle": 1.4, "side": "level with its middle", "clean_site's_Voronoi_volume_percent_over_the_crystal's": 0.7, "clean_site's_neighbours": {"C": 4}, "electron's_potential_energy_at_the_clean_site_over_the_far_atoms'_eV": 0.14, "nearest_atoms": "3 C at 1.83–2.08 Å", "ang_off_its_site": 0.45, "host_atoms_that_moved_over_0.3_bonds": 1, "Lowdin_charge_e": 1.12, "moment_added_to_the_cell_muB": 0.0, "atoms": ["Mo 0.00 0.00 0.00", "C 1.39 -0.84 -0.83", "C -0.03 1.98 0.08", "C -1.41 -0.68 1.36", "C -1.20 -0.68 -1.85", "C 1.11 -0.70 2.04", "Si -0.39 -0.01 2.83", "Si 1.28 -2.66 -0.66", "Si -1.01 2.50 -1.55", "Si -1.40 -2.54 1.13", "Si 1.80 2.53 0.27", "Si 2.96 0.03 -1.01", "Si -1.03 2.56 1.60", "C -0.51 -3.18 -0.46", "Si -3.06 0.03 1.31"]}, "in_the_perfect_crystal": {"nearest_atoms": "4 C at 1.99 Å", "ang_off_its_site": 0.0, "host_atoms_that_moved_over_0.3_bonds": 0, "Lowdin_charge_e": 1.1, "moment_added_to_the_cell_muB": 1.0, "guest's_Hirshfeld_moment_muB": 0.74, "charge_correction_eV": 0.11, "atoms": ["Mo 0.00 0.00 0.00", "C -1.89 -0.64 0.00", "C -0.03 1.99 0.00", "C 0.96 -0.68 -1.61", "C 0.96 -0.68 1.61", "Si -0.01 0.01 3.11", "Si -0.01 0.01 -3.11", "Si 1.81 2.54 0.00", "Si -1.79 -2.55 0.00", "Si 2.72 0.01 1.55", "Si 0.90 -2.57 -1.55", "Si -0.91 2.55 1.57", "Si -2.71 0.01 -1.57", "Si 2.72 0.01 -1.55", "Si 0.90 -2.57 1.55", "Si -2.71 0.01 1.58", "Si -0.91 2.55 -1.58"]}}, "notes_on_the_results": {"doubts": ["The main value in HSE06 is for another structure at the core, which was relaxed with 2 μB, while r²SCAN's has 0."]}, "run_times": ["r²SCAN relaxation of the host alone in the dipole's cell, with a search for lower electronic states, in our DFT code (576 atoms): 290 s on 16 vCPUs (AMD EPYC).", "a search of a defect's sites and shapes, with the learned potential PET-MAD, 2 runs (576 atoms): 281 to 318 s each on 16 vCPUs (AMD EPYC).", "r²SCAN relaxation of the defect in the dipole's cell, with a search for lower electronic states, in our DFT code, 26 runs (576 atoms): 27 to 172 s each on one H100.", "relaxations with a learned potential, and not DFT, 9 runs (576 atoms): 5 to 8 s each on one shared H100.", "r²SCAN relaxation of the host after the guest has left, in the dipole's cell, with a search for lower electronic states, in our DFT code, 3 runs (576 atoms): 20 to 25 s each on one H100.", "HSE06 single point of the defect in the dipole's cell, with a search for lower electronic states, in our DFT code, 5 runs (576 atoms): 36 to 66 s each on one H100.", "HSE06 single point of the host alone in the dipole's cell, with a search for lower electronic states, in our DFT code (576 atoms): 27 s on one H200.", "r²SCAN relaxation of carriers that the clean core traps, in the dipole's cell, with a search for lower electronic states, in our DFT code, 2 runs (576 atoms): 24 to 25 s each on one H100.", "HSE06 single point of carriers that the clean core traps, in the dipole's cell, with a search for lower electronic states, in our DFT code (576 atoms): 36 s on one H100.", "dielectric-dependent r²SCAN hybrid single point of the defect in the dipole's cell, with a search for lower electronic states, in our DFT code, 2 runs (576 atoms): 72 to 77 s each on one H100.", "dielectric-dependent r²SCAN hybrid single point of the host alone in the dipole's cell, with a search for lower electronic states, in our DFT code (576 atoms): 38 s on one H200.", "r²SCAN relaxation of the host alone in the perfect supercell, with a search for lower electronic states, in our DFT code (576 atoms): 245 s on 16 vCPUs (AMD EPYC).", "r²SCAN relaxation of the defect in the perfect supercell, with a search for lower electronic states, in our DFT code, 4 runs (576 atoms): 24 to 80 s each on one H100.", "HSE06 single point of the defect in the perfect supercell, with a search for lower electronic states, in our DFT code, 3 runs (576 atoms): 34 to 55 s each on one H100.", "HSE06 single point of the host alone in the perfect supercell, with a search for lower electronic states, in our DFT code (576 atoms): 29 s on one H200.", "dielectric-dependent r²SCAN hybrid single point of the defect in the perfect supercell, with a search for lower electronic states, in our DFT code (576 atoms): 76 s on one H100.", "dielectric-dependent r²SCAN hybrid single point of the host alone in the perfect supercell, with a search for lower electronic states, in our DFT code (576 atoms): 36 s on one H200."]}